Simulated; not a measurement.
{"formula": "SrGa2S4", "space_group": "Fddd", "property": "relaxed structure and ground state", "method": {"name": "revPBE", "program": "dft", "in_general": "The crystal is relaxed with density functional theory in a plane-wave PAW code, using revPBE, a GGA functional, with spin. DFT starts from a learned potential's guess (PET-MAD or PET-OMat) where that lies near the starting structure, and from the starting structure too where the guess goes far. A few collinear magnetic orders are tried wherever a moment survives, and the relaxation keeps the starting symmetry unless such an order lowers it. All this is at 0 K, for perfectly ordered crystals, without zero-point energy, spin–orbit coupling, a Hubbard U or long-range dispersion forces."}, "structure": {"origin_choice": 2, "cell": {"a": 12.469, "b": 20.984, "c": 21.594}, "sites": [["Sr", "8a", 0.125, 0.125, 0.125], ["Sr", "8b", 0.125, 0.125, 0.625], ["Sr", "16g", 0.125, 0.125, 0.3734], ["Ga", "32h", 0.0866, 0.3031, 0.2499], ["Ga", "32h", 0.1229, 0.2638, 0.7505], ["S", "32h", 0.001, 0, 0.9193], ["S", "32h", 0.0011, 0.2503, 0.6696], ["S", "32h", 0.0074, 0.3462, 0.4991], ["S", "32h", 0.016, 0.0759, 0.7509]], "relaxed_in": "revPBE", "starting_structure": "a calculated one from the Materials Project", "before_relaxation": {"space_group": "Fddd", "origin_choice": 2, "cell": {"a": 12.242, "b": 20.575, "c": 20.993}, "sites": [["Sr", "8a", 0.125, 0.125, 0.125], ["Sr", "8b", 0.125, 0.125, 0.625], ["Sr", "16g", 0.125, 0.125, 0.3733], ["Ga", "32h", 0.0857, 0.3034, 0.2499], ["Ga", "32h", 0.1235, 0.2628, 0.7504], ["S", "32h", 0.001, 0, 0.9179], ["S", "32h", 0.0011, 0.2503, 0.6683], ["S", "32h", 0.0061, 0.3452, 0.499], ["S", "32h", 0.0149, 0.0772, 0.751]]}}, "values": {"volume_Å3_per_atom": 25.22, "density_g_per_cm3": 3.34, "formation_energy_eV_per_atom": -1.136, "band_gap_eV": 2.97, "least_direct_gap_eV": 3.0, "magnetic_order": "none"}, "notes_on_the_results": {"notes": ["Relaxed SrGa₂S₄: space group Fddd, 56 atoms in the primitive cell, 25.22 Å³ per atom, 3.34 g/cm³", "Neighbours: Sr1, Sr2 and Sr3 have 8 S at 3.18 to 3.21 Å. Ga1 and Ga2 have 4 S at 2.29 to 2.34 Å [GaS₄, with angles of 96 to 124°]. S1 and S2 have 2 Ga at 2.33 to 2.34 Å (83 to 84° apart) and 2 Sr at 3.18 to 3.21 Å. S3 and S4 have 2 Ga at 2.29 to 2.34 Å (114° apart) and 2 Sr at 3.20 to 3.21 Å. The shortest Ga–Ga distance is 3.10 Å and Sr–Ga 3.98 Å.", "Formation energy: −1.136 eV per atom, from fcc Sr (space group Fm-3m, ferromagnetic in revPBE, unlike the real metal), α-Ga (space group Cmce) and orthorhombic S₈ (space group Fddd).", "Magnetism: no moments survive from a start with parallel spins.", "Band gap (revPBE): 2.97 eV, indirect, from a point near k = (0, 0.78, 0) to Γ. At their nearest, the two edges' k-points lie 0.23 Å⁻¹ apart. The least direct gap is 3.00 eV, at Γ. Here k is in the reciprocal axes of the conventional cell."]}, "run_times": {"this_calculation": ["The learned potential PET-MAD, first guess at the structure, which DFT may not use (56 atoms): 9 s on 4 vCPUs (AMD EPYC).", "revPBE single point, 2 runs (56 atoms): 14 s (3×3×3 k-mesh) and 20 s (2×2×2 k-mesh, spin-polarised) on 16 vCPUs.", "revPBE relaxation (56 atoms, 2×2×2 k-mesh, 6 steps): 31 s on 16 vCPUs (Intel Xeon).", "revPBE single point with band energies, 3 runs (56 atoms, 2×2×2 k-mesh): from 20 s (bands at 15 k-points) to 45 s (bands at 36 k-points) on 16 vCPUs (AMD EPYC), summing to 87 s.", "Together these used 41 vCPU-minutes."]}}